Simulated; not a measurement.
{"material": "a (001) superlattice of rock-salt SrO and BaO, with 3 and 1 planes of cations in turn, stress-free", "wanted": "its permittivity, soft modes and gap, as a capacitor's dielectric", "series": ["a (001) superlattice of rock-salt SrO and BaO, stress-free: the number of planes of each changes", "a (hkl) superlattice of rock-salt SrO and BaO, with 3 and 1 planes of cations in turn, stress-free: the layers' plane changes"], "method": "Plane-wave PAW DFT in VASP 6.6.1 (a patched build, r10), at 0 K and without spin, in a neutral periodic cell, Sr₆Ba₂O₈. It has a cutoff of 600 eV, mostly the GW potentials, a correction for Pulay stress, and 18 k-points, moved a quarter of a step off Γ. The learned potential PET-MAD searched for distortions from 34 shaken starts, and PBEsol relaxed its lowest minimum. Each functional relaxed the atoms and the lattice itself, and went on downhill wherever a vibration at Γ was unstable, alone or with a strain, whose stiffness was taken from the learned potential. So only distortions with this cell's period were tried. Force constants are by central differences: along all 45 directions in PBEsol, and along the soft and polar ones (16 in r²SCAN+rVV10 and 16 in the LDA) in the others, with PBEsol's between the rest. Optical permittivities and Born charges are by perturbation theory, which VASP doesn't have for meta-GGAs. So each permittivity that is labelled r²SCAN+rVV10 has that functional's structure and forces, but PBEsol's optical part and Born charges on that structure. For fields of 1 MV/cm, the atoms are relaxed at fixed strain under the field's forces on their zero-field Born charges, with the symmetry that the field leaves. Gaps are on a finer mesh through Γ. A hybrid's is for the r²SCAN+rVV10 structure, as PBEsol's gap there plus the hybrid's change from it on a coarse mesh. The dielectric-dependent hybrid is PBE0 with its share of exact exchange set to 1 over PBEsol's mean optical permittivity there.", "definitions": "Permittivities are relative and at fixed strain, for one domain with classical ions at 0 K, and have no part from moving walls, hopping defects or carriers. a, b and c are the conventional axes of the ideal rock-salt structure, as this cell deforms them. Where it shears them, values along a, b and c are along the three perpendicular directions that lie nearest to them. A mean is a third of the trace. A numerical range is for every force constant being 0.1 eV/Å² stiffer or softer, and a permittivity is given as over a value where a direction that carries a dipole is too flat to resolve. The permittivity between two fields is the change in electric displacement over the change in field, each applied to the relaxed cell. An axis's soft mode is the lowest transverse vibration that gives at least a tenth of the ions' permittivity along it, or else the one that gives most. Where several give about a tenth, a slight change in the forces can change which that is. A negative frequency is an imaginary one. A polar distortion is one that allows a polarisation which the ions on their ideal sites wouldn't, and may be only a dopant's off-centring. Shifts are from the nearest ideal sites, less the anions' mean shift. Their polarisation has no part from the electrons, and includes that of the atoms that move around a dopant or vacancy, which isn't ferroelectricity. Space groups hold within 0.012 Å, and coordinations are Hoppe's effective ones. A cell's framework is the bonds of the cations on Sr's sites, up to 1.3 times each one's mean length. The cell counts as its phase while it keeps most of the ideal framework's bonds, gains few others, and keeps roughly its shape, so it may be tilted, distorted, or rebuilt around a dopant.", "known_errors": ["Against measurements, where the first method is judged by marks that were set beforehand. In these checks alone, a cell with any polar distortion counts as having a 1/ε of 0, since none of the measured crystals is ferroelectric.", "1/ε of rock-salt oxides at room temperature, in r²SCAN+rVV10, PBEsol and the LDA: 4 values are off by a mean 20%, 32% and 29%, or with signs −18%, −32% and −27% (mark 20%). That passes.", "1/ε between undoped oxides or their axes, in r²SCAN+rVV10, PBEsol and the LDA: 20 changes are off by 23%, 24% and 26% of their mean size (mark 50%); the sign is right in 20, 20 and 20 of 20 (mark 80%). That passes. Scored again afterwards, with each polar cell's own permittivity: 20 changes are off by 24%, 26% and 26% of their mean size; the sign is right in 20, 19 and 20 of 20.", "The permittivity in a field has no check against measurements for such oxides.", "Undoped oxides' soft modes at room temperature, in r²SCAN+rVV10, PBEsol and the LDA: 11 values are off by a mean 17%, 27% and 15%, or with signs −14%, −27% and −9% (mark 15%). That misses.", "Undoped oxides' lattice constants at room temperature, in r²SCAN+rVV10, PBEsol and the LDA: 12 values are off by a mean 0.2%, 0.3% and 1.2%, or with signs −0.2%, −0.3% and −1.2% (mark 0.5%). That passes.", "Undoped oxides' optical permittivity, which for the first method is PBEsol's on its structure, in r²SCAN+rVV10, PBEsol and the LDA: 7 values are off by a mean 15%, 16% and 15%, or with signs 15%, 16% and 15% (mark 10%). That misses.", "Undoped oxides' gaps, mostly optical ones, in HSE06, the dielectric-dependent hybrid, r²SCAN+rVV10, PBEsol and the LDA: 18 values are off by a mean 8%, 6%, 29%, 42% and 40%, or with signs −2.6%, 3.0%, −29%, −42% and −40% (mark 10%); 11 changes are off by 38%, 20%, 38%, 48% and 43% of their mean size (mark 50%); the sign is right in 10, 11, 10, 9 and 10 of 11 (mark 80%). That passes.", "No superlattice has a check against measurements.", "A finer k-mesh moved a soft mode's force constant by up to 0.1 eV/Å² in rutile, anatase and SrTiO₃, which is about 3% of a permittivity of 100, and 30% of one of 1,000. Equivalent axes can differ by as much. Four cases were repeated whole on finer meshes, which moved their gaps by under 1%.", "In the first 63 repeats in Quantum ESPRESSO, with other potentials, PBEsol's 1/ε differed by a median 3%. Soft crystals differed more: KTaO₃'s permittivity was about 330 here and 2,500 there, and BaO's 109 and 75.", "The learned potential slightly favours polar forms. Of the first 135 cells that were searched again from another seed, two ended lower, by 1 and 4 meV per formula unit. "], "doubts": ["Some of these results are doubtful; see the notes after them."], "static_permittivity_normal_to_the_layers": {"r²SCAN+rVV10": 40.9, "PBEsol": 96.0}, "optical_permittivity_along_a_b_c": {"PBEsol on the r²SCAN+rVV10 structure": [3.98, 3.98, 3.97], "PBEsol": [3.99, 3.99, 3.97]}, "normal to the layers": {"static_permittivity's_numerical_range": {"r²SCAN+rVV10": [37.5, 45.4], "PBEsol": [75.2, 137]}, "permittivity_between_fields_of_±1_MV_per_cm": {"r²SCAN+rVV10": 39.0, "PBEsol": 62.4}, "polarisation_gained_in_each_field_uC_per_cm2": {"r²SCAN+rVV10": [3.36, 3.36], "PBEsol": [5.44, 5.44]}, "energy_stored_in_each_field_J_per_cm3": {"r²SCAN+rVV10": [1.63, 1.63], "PBEsol": [2.23, 2.23]}}, "soft_mode_along_a_b_c_per_cm": {"r²SCAN+rVV10": [166, 166, 99], "PBEsol": [147, 147, 62]}, "its_share_of_the_ions'_permittivity": {"r²SCAN+rVV10": [0.82, 0.82, 0.8], "PBEsol": [0.84, 0.84, 0.93]}, "the_cell's_lowest_and_highest_optical_vibration_per_cm": {"PBEsol": [59, 419]}, "gap_eV": {"r²SCAN+rVV10": 2.58, "PBEsol": 2.06, "HSE06": 3.64, "dielectric-dependent hybrid": 4.39}, "dielectric-dependent_hybrid's_share_of_exact_exchange": 0.252, "space_group": {"r²SCAN+rVV10": "P4/mmm", "PBEsol": "P4/mmm", "LDA": "P4/mmm"}, "a_b_c_A": {"r²SCAN+rVV10": [5.254, 5.254, 5.247], "PBEsol": [5.233, 5.233, 5.227]}, "angles_deg": {"r²SCAN+rVV10": [90.0, 90.0, 90.0], "PBEsol": [90.0, 90.0, 90.0]}, "volume_per_formula_unit_A3": {"r²SCAN+rVV10": 36.2, "PBEsol": 35.79}, "what_explains_them_in_r²SCAN+rVV10": {"by_element": {"Sr": {"shortest_bond_A": 2.514, "coordination": 5.9, "largest_shift_A": 0.08}, "Ba": {"shortest_bond_A": 2.627, "coordination": 5.9, "largest_shift_A": 0.0}, "O": {"largest_shift_A": 0.11}}, "framework's_bonds": {"ideal": 48, "lost": 0, "new": 0}, "valence_edge": {"elements'_shares": {"O": 0.84, "Ba": 0.15}}, "conduction_edge": {"elements'_shares": {"Sr": 0.69, "Ba": 0.29}}}, "r²SCAN+rVV10_structure": {"cell_A": [[5.254, 0.0, 0.0], [0.0, 5.254, 0.0], [0.0, 0.0, 10.494]], "fractional_positions": {"Sr": "0.0000 0.0000 0.0073; 0.0000 0.5000 0.2500; 0.5000 0.0000 0.2500; 0.5000 0.5000 0.0073; 0.0000 0.0000 0.4927; 0.5000 0.5000 0.4927", "Ba": "0.0000 0.5000 0.7500; 0.5000 0.0000 0.7500", "O": "0.5000 0.5000 0.2500; 0.5000 0.0000 0.0105; 0.0000 0.5000 0.0105; 0.0000 0.0000 0.2500; 0.5000 0.5000 0.7500; 0.5000 0.0000 0.4895; 0.0000 0.5000 0.4895; 0.0000 0.0000 0.7500"}}, "notes_on_the_results": {"doubts": ["In PBEsol and the LDA a vibration that carries a dipole is so soft that the static permittivity normal to the layers is uncertain by more than 20%.", "The functionals differ more than twofold on the static permittivity normal to the layers."]}, "run_times": ["a search with the learned potential PET-MAD, 3 runs (16 atoms): 40 to 47 s each on 16 vCPUs (AMD EPYC).", "PBEsol relaxation in VASP, 6 runs (16 atoms): 122 to 214 s each on 16 vCPUs (AMD EPYC, Intel Xeon).", "PBEsol forces on displaced atoms in VASP, 3 runs (16 atoms): 356 to 649 s each on 16 vCPUs (AMD EPYC).", "r²SCAN+rVV10 relaxation in VASP, 3 runs (16 atoms): 925 to 1,218 s each on 16 vCPUs (AMD EPYC).", "PBEsol permittivity and Born charges by perturbation theory in VASP, 4 runs (16 atoms): 505 to 1,070 s each on 16 vCPUs (AMD EPYC).", "r²SCAN+rVV10 forces on displaced atoms in VASP, 4 runs (16 atoms): 663 to 1,448 s each on 16 vCPUs (AMD EPYC).", "r²SCAN+rVV10 relaxation under constant forces in VASP (16 atoms): 1,032 s on 16 vCPUs (AMD EPYC).", "r²SCAN+rVV10 levels on a fine mesh in VASP (16 atoms): 582 s on 16 vCPUs (AMD EPYC).", "PBEsol relaxation under constant forces in VASP (16 atoms): 310 s on 16 vCPUs (AMD EPYC).", "PBEsol levels on a fine mesh in VASP, 4 runs (16 atoms): 141 to 304 s each on 16 vCPUs (AMD EPYC, Intel Xeon).", "LDA relaxation in VASP, 3 runs (16 atoms): 287 to 322 s each on 16 vCPUs (AMD EPYC).", "LDA forces on displaced atoms in VASP, 3 runs (16 atoms): 158 to 502 s each on 16 vCPUs (AMD EPYC, Intel Xeon).", "LDA permittivity and Born charges by perturbation theory in VASP (16 atoms): 404 s on 16 vCPUs (Intel Xeon).", "LDA relaxation under constant forces in VASP (16 atoms): 353 s on 16 vCPUs (Intel Xeon).", "LDA levels on a fine mesh in VASP (16 atoms): 536 s on 16 vCPUs (AMD EPYC).", "HSE06 single point in VASP, 3 runs (16 atoms): 338 to 815 s each on 32 vCPUs (AMD EPYC).", "dielectric-dependent hybrid single point in VASP (16 atoms): 618 s on 32 vCPUs (AMD EPYC)."]}